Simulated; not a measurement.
{"formula": "Rb3Ba2NpSe6", "space_group": "C2/m", "property": "Bader charges", "method": {"name": "r²SCAN+rVV10, with Bader's analysis of the density", "program": "our DFT code", "known_error": "In our tests on over 100 crystals, our DFT code's and VASP's mean charges of an element differed by 0.01 e in the median, and by about 0.3 e at most, in perchlorates, where our DFT code's match a calculation with all the electrons."}, "notes": ["A Bader charge is not an oxidation state: in a salt it's usually smaller, and in an alloy it also counts how the atoms share the space.", "Our own script averages the atoms' charges, and gives any maximum of the density on a bond between two like atoms of a non-metal or metalloid to those atoms.", "The values leave out spin–orbit coupling.", "The remaining notes are on the crystal's structure and ground state.", "A partly filled 5f shell has several states in r²SCAN, and a calculation can end in one that is up to 0.1 eV per atom above the lowest, with another gap and another ranking of the magnetic orders.", "The ground state's moments on neptunium are the spins alone, without the orbital moments that spin–orbit coupling brings. The real moments on neptunium, and their order, may be quite different, or they may vanish.", "r²SCAN puts the filled 5f levels of neptunium too high and the empty ones too low, so the real gap may be much wider than r²SCAN's.", "r²SCAN+rVV10 can choose the wrong magnetic order, or give one to a crystal that really has none."], "caution": "The crystal's structure or ground state is in some doubt; see the notes after the results.", "structure": {"cell": {"a": 7.907, "b": 13.716, "c": 8.228, "beta": 109.01}, "sites": [["Rb", "2a", 0, 0, 0], ["Rb", "4g", 0, 0.326, 0], ["Ba", "4h", 0, 0.1662, 0.5], ["Np", "2d", 0, 0.5, 0.5], ["Se", "4i", 0.2827, 0, 0.7065], ["Se", "8j", 0.214, 0.3541, 0.7059]], "relaxed_in": "r²SCAN+rVV10", "starting_structure": "a calculated one from the Alexandria database"}, "values": {"mean_charges_e": {"Rb": 0.79, "Ba": 1.43, "Np": 1.92, "Se": -1.19}, "mean_basin_volumes_Å3": {"Rb": 30.2, "Ba": 28.5, "Np": 20.0, "Se": 42.3}}, "ground_state": {"method": "r²SCAN+rVV10", "program": "our DFT code", "energy_above_hull_meV_per_atom": 31, "magnetic_order": "antiferromagnetic"}, "notes_on_the_results": {"notes": ["The remaining notes are on the crystal's structure and ground state.", "In its magnetic order, a distortion strains the crystal by up to 0.4% and shifts atoms by up to 0.01 Å, which is averaged out in the structure that is given."]}, "run_times": {"this_property": ["Our DFT code, r²SCAN+rVV10 single point with Bader charges (24 atoms, 48 k-points, spin-polarised): 2.6 min on 16 vCPUs (AMD EPYC)."]}}